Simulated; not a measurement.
{"formula": "CaLaCuSe2S", "space_group": "Cmcm", "property": "refractive index and optical absorption", "method": {"name": "r²SCAN by independent particles, moved to HSE06's gap, without excitons, local fields, phonons or spin–orbit coupling", "program": "dft", "known_error": "In our tests on 54 crystals with direct gaps over 1.2 eV, it missed the refractive index measured below the gap by 3% on average, while Abbe numbers were about a quarter too high, and absorption near the edge was often only half the measured."}, "notes": ["r²SCAN misplaces the f levels of La, so the transitions from or to them are unreliable.", "The onsets share the error of HSE06's gap. In our tests on 80 compounds of Cu or Ag, HSE06 missed the measured gap by 0.35 eV on average, and was usually too narrow.", "Coordinates of k are in the reciprocal axes of the conventional cell.", "The remaining notes are on the crystal's structure and ground state.", "r²SCAN puts Cu's and Ag's filled d levels too high, so such a compound's gap is typically 0.6 to 1.1 eV too narrow, and can close."], "values": {"refractive_index_at_long_wavelengths": 2.6, "electronic_permittivity": 6.74, "refractive_index_at_589_nm": 2.85, "refractive_index_at_589_nm_by_polarisation": {"along a": 2.85, "along b": 2.84, "along c": 2.86}, "birefringence_at_long_wavelengths": 0.054, "birefringence_at_589_nm": 0.015, "abbe_number": null, "onset_of_direct_absorption_at_1_per_μm_eV": 2.41, "onset_above_band_gap_eV": 0.55, "onset_of_direct_absorption_at_10_per_μm_eV": 3.36, "direct_absorption_at_589_nm_per_μm": 0, "efficiency_of_an_ideal_solar_cell_0.5_μm_thick_by_direct_absorption_percent": 11.2}, "structure": {"cell": {"a": 4.055, "b": 12.943, "c": 10.976}, "sites": [["Ca", "4c", 0, 0.2576, 0.25], ["La", "4a", 0, 0, 0], ["Cu", "4c", 0, 0.5228, 0.25], ["Se", "8f", 0, 0.3496, 0.5848], ["S", "4c", 0, 0.9208, 0.25]], "relaxed_in": "r²SCAN", "starting_structure": "a calculated one from the Open Quantum Materials Database"}, "ground_state": {"method": "r²SCAN", "program": "dft", "energy_above_hull_meV_per_atom": 74, "magnetic_order": "none"}, "notes_on_the_results": {"notes": ["Every transition is moved up by 0.53 eV, which makes the least direct gap 2.20 eV, as in HSE06. The band gap in HSE06 is 1.87 eV, and without phonons nothing is absorbed between the two.", "The transition across r²SCAN's least direct gap, at a point near k = (0, 0.67, 0), is weak: its Kane energy 2|p|²/m is 0.06 eV, as a mean over polarisations (0.00 along a, 0.00 along b and 0.17 along c). The first transition at that point whose mean Kane energy is 1 eV or more lies 1.22 eV higher.", "Some polarisation reaches 1 per μm at 2.37 eV, and at 2.62 eV all of them do, a spread of 0.25 eV. By axis, it is first reached at 2.62 eV along a, 2.37 eV along b and 2.50 eV along c.", "Up to 9 eV, the mean ε₂, smoothed, has peaks of 8.8 at 3.9 eV and 8.1 at 6.2 eV.", "The mean index rises by 0.2531 from 656 to 486 nm, for an Abbe number of 7.3, which doesn't count, since the crystal absorbs at or near those wavelengths.", "Sunlight (AM1.5G) offers 17.9 mA/cm² above the band gap of 1.87 eV, of which a film 500 nm thick on a mirror, with no reflection at its front, absorbs 7.9 by direct transitions. With only the radiative loss of a perfect absorber with that gap, a film's efficiency would be 11.2%. With so indirect a gap a real film also absorbs with a phonon's help, as silicon does, and could be far more efficient."]}, "run_times": {"this_property": ["HSE06 single point with band energies (12 atoms, 81 k-points, bands at 4 k-points): 46 s on 16 vCPUs (AMD EPYC).", "r²SCAN single point with independent-particle optics, 2 runs (12 atoms, 80 k-points): 34 s (1 k-point for the optics, 55 empty bands) and 12 min (88 empty bands) on 4 vCPUs (AMD EPYC).", "Together these used 61 vCPU-minutes."]}}